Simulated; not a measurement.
{"subject": "Segregation of Ti in place of Rh to the Σ3 (112)[1-10] symmetric tilt boundary of RhAl (CsCl type)", "series": ["Guests in place of Rh at the Σ3 (112)[1-10] symmetric tilt boundary of RhAl (CsCl type), in which the guest changes", "Ti in place of Rh at the grain boundaries of RhAl (CsCl type), in which the boundary changes"], "method": "Plane-wave PAW r²SCAN, at a cutoff of 450 eV, with no spin–orbit coupling, zero-point energy or entropy. The periodic cell has 192 sites and one guest for every 0.87 nm² of the boundary, 9.9 Å from its images. Its size is fixed, and its second boundary, whose atoms are held, is 14.8 Å away. The learned potential PET-MAD proposed forms at the boundary from 30 starts. r²SCAN relaxed 3 of those forms, mostly the likeliest to be lowest. The perfect crystal, in a cell of 128 sites, was searched likewise. Throughout, the perfect crystal included, the guest replaces one Rh atom. It may prefer another sort of site, which isn't compared here. A guest beside a vacancy wasn't tried, and a large one may lie lower there. Relaxations ran to 0.015 eV/Å, looser than the program's default, on 4 k-points with a Gaussian smearing of 0.25 eV. Each energy is a single point on 22 k-points, at a smearing of 0.15 eV, with a search for lower electronic states, extrapolated to no smearing. In those the program solves a few k-points and interpolates to the rest, which isn't its default, and the search's trials take a coarser mesh. The other cells' meshes are about as dense. The other methods are such single points on r²SCAN's lowest structures, scaled to their own volume of RhAl: PBEsol (360 eV, lengths × 0.9977) and RPBE (360 eV, lengths × 1.0142). Neighbours are an element's atoms up to 1.25 times as far as its nearest. A segregation energy is a form's energy less that of the guest's lowest form in the perfect crystal, so a negative one means that the boundary binds it. Whether the guest would dissolve or precipitate isn't tested.", "known_errors": "In our tests on 6 cases in conducting compounds, twice the area moved the lowest segregation energy by 0.03 eV on average (3% of the mean size, and at most 0.05 eV), and the change in the work of separation by 0.02 eV on average (2% of the mean size, and at most 0.03 eV). Harder searches on other potentials found a form over 0.05 eV lower, in the bulk or at the boundary, in 1 of 20 random cases, and on the faces in 1 of 20. The wider cells were of NiAl, RuAl and TiN, the searches were in those, ZrN and TaN, and neither had a silicide or an antisite.", "lab_check": "Too few measurements could be compared to pass or fail our segregation energies in conducting compounds. Against the only one, a loosely measured free energy in NiAl, r²SCAN bound the guest too strongly, by 438% of the measured size.", "clean_boundary": {"method": "r²SCAN", "crystal": "CsCl type", "sigma": 3, "disorientation_deg": 60.0, "energy_J_m2": 0.646, "excess_volume_A": 0.18, "work_of_separation_J_m2": 3.93, "roomiest_hole_radius_A": 1.9, "roomiest_hole_radius_in_the_bulk_A": 1.67, "repeat_in_coincidence_cells": 1, "found_by": "A search of 1,212 trials on interatomic potentials, ranked by the learned PET-MAD, varied the grains' slide, the boundary's number of atoms and its repeat, at the crystal's composition. r²SCAN relaxed the lowest candidates, and this is the lowest of those that ended soundly, or the simplest that ties with it."}, "doubts": ["Some of these results are doubtful; see the notes after them."], "in_the_perfect_crystal": [{"form": "in place of Rh", "r²SCAN": {"site_without_the_guest": {"neighbours": "8 Al at a mean 2.58 Å and 6 Rh at a mean 2.98 Å", "Voronoi_volume_A3": 13.2}, "guest_to_neighbours_A": {"Al": [2.63, 2.63, 2.64, 2.64, 2.64, 2.64, 2.64, 2.64], "Rh": [2.98, 2.98, 2.98, 2.98, 2.98, 2.98]}, "guest_Voronoi_volume_A3": 13.9, "largest_move_of_the_host_A": 0.06, "guest_Bader_charge_e": 0.84, "guest_Hirshfeld_moment_muB": 1.33}, "PBEsol": {"guest_Hirshfeld_moment_muB": 1.0}, "RPBE": {"guest_Hirshfeld_moment_muB": 1.11}}], "at_the_boundary": [{"form": "in place of Rh, 1.4 Å from the plane", "such_places_per_nm2": 9.2, "r²SCAN": {"site_without_the_guest": {"neighbours": "7 Al at a mean 2.58 Å and 6 Rh at a mean 2.95 Å", "Voronoi_volume_A3": 13.7}, "guest_to_neighbours_A": {"Rh": [2.47, 2.89, 2.89, 3.0, 3.0], "Al": [2.65, 2.71, 2.72, 2.72, 2.74, 2.74, 2.77]}, "guest_Voronoi_volume_A3": 14.6, "largest_move_of_the_host_A": 0.19, "guest_Bader_charge_e": 1.1, "guest_Hirshfeld_moment_muB": 0.81, "segregation_energy_eV": -0.68}}, {"form": "in place of Rh, on the plane (the roomiest site)", "such_places_per_nm2": 4.6, "r²SCAN": {"site_without_the_guest": {"neighbours": "8 Al at a mean 2.62 Å and 6 Rh at a mean 3.04 Å", "Voronoi_volume_A3": 14.0}, "guest_to_neighbours_A": {"Al": [2.59, 2.7, 2.7, 2.75, 2.76, 2.76, 2.76, 2.76], "Rh": [2.86, 2.86, 2.87, 2.87, 3.15, 3.16]}, "guest_Voronoi_volume_A3": 14.7, "largest_move_of_the_host_A": 0.2, "guest_Bader_charge_e": 1.03, "guest_Hirshfeld_moment_muB": 0.0, "segregation_energy_eV": -0.67}}, {"form": "in place of Rh, 2.5 Å from the plane (the tightest site)", "such_places_per_nm2": 9.2, "r²SCAN": {"site_without_the_guest": {"neighbours": "8 Al at a mean 2.58 Å and 6 Rh at a mean 2.98 Å", "Voronoi_volume_A3": 13.3}, "guest_to_neighbours_A": {"Al": [2.62, 2.67, 2.67, 2.68, 2.68, 2.68, 2.7, 2.71], "Rh": [2.8, 2.81, 3.02, 3.03, 3.03, 3.06]}, "guest_Voronoi_volume_A3": 14.2, "largest_move_of_the_host_A": 0.14, "guest_Bader_charge_e": 1.02, "guest_Hirshfeld_moment_muB": 0.89, "segregation_energy_eV": -0.06}}], "lowest_form": {"segregation_energy_eV": {"r²SCAN": -0.68}, "agreement": "In r²SCAN the boundary binds the guest."}, "cohesion": {"method": "The cell is parted at the weakest cut that was found for the clean boundary (others may be as weak) by 13 Å of vacuum, with a dipole correction, and relaxed. The change in the work of separation is the guest's energy on the faces less that in its lowest form at the boundary (Rice and Wang's measure), so a positive one strengthens it and a negative one embrittles it. This is ideal brittle parting, with no plasticity, and it matters only as far as the guest gathers there. r²SCAN relaxed 3 of the potential's forms on the faces.", "lab_check": "Too few measurements could be compared to pass or fail our changes to cohesion in conducting compounds. r²SCAN had the right sign for 0 of 2 guests that mechanical tests find to strengthen NiAl's boundaries, or for 2 of 2 with the guest left where the cut finds it. No other compound was checked.", "with_the_guest_in_its_lowest_form_on_or_just_under_either_face": {"form": "1.1 Å beyond the outermost plane of a face that ends in Al and Rh, with one Rh site left empty on the other face", "r²SCAN": {"site_without_the_guest": {"neighbours": "5 Al at a mean 2.50 Å and 3 Rh at a mean 2.93 Å"}, "guest_to_neighbours_A": {"Rh": [2.39, 2.39, 2.44], "Al": [2.75, 3.06, 3.07]}, "largest_move_of_the_host_A": 0.22, "guest_Bader_charge_e": 1.22, "guest_Hirshfeld_moment_muB": 0.0, "change_in_work_function_eV": -0.56, "segregation_energy_eV": -1.52}, "PBEsol": {"guest_Hirshfeld_moment_muB": 0.0}, "RPBE": {"guest_Hirshfeld_moment_muB": 0.0}, "change_in_work_of_separation_eV_per_guest": {"r²SCAN": -0.84}, "at_this_coverage": {"r²SCAN": {"J_m2": -0.15, "percent_of_the_clean_work": -3.9}}, "agreement": "In r²SCAN it lowers the work of separation of the boundary."}, "with_the_guest_left_where_that_cut_finds_it": "the same form"}, "structure": {"about": "The lowest form at the boundary, relaxed in r²SCAN, in Å, from the guest outwards. The boundary is normal to z.", "cell": [[8.425, 5.159, 0.0], [-8.425, 5.159, 0.0], [0.0, 0.0, 29.547]], "atoms": "Ti 0.00 0.00 0.00; Rh 0.00 -0.07 2.47; Al 0.00 2.64 -0.22; Al 2.16 0.87 -1.39; Al -2.16 0.87 -1.39; Al 0.00 -2.71 -0.23; Al -2.27 -0.95 1.20; Al 2.27 -0.95 1.20; Al 0.00 -0.87 -2.63; Rh 2.10 1.64 1.12; Rh -2.10 1.64 1.12; Rh -2.06 -1.71 -1.35; Rh 2.06 -1.72 -1.35; Rh 0.00 1.69 -2.60; Al 0.00 2.51 2.46; Al 0.00 -2.63 2.45; Rh 4.22 -0.03 -0.25; Rh -4.23 -0.03 -0.25; Rh -2.11 -3.50 1.14; Rh 2.11 -3.50 1.14; Rh 2.12 3.41 -1.39; Rh -2.12 3.42 -1.39; Al 2.10 0.84 3.61; Al -2.11 0.84 3.61; Rh 0.00 -3.45 -2.66; Rh 2.10 -0.01 -3.83; Rh -2.11 -0.01 -3.83; Rh 2.09 -1.74 3.66; Rh -2.10 -1.74 3.66; Al 4.22 2.53 -0.21; Al -4.22 2.53 -0.21; Rh 4.23 -0.01 2.53; Rh -4.24 -0.01 2.53; Al 0.00 -0.88 4.89; Al 4.20 -0.88 -2.60; Al 0.00 4.28 -2.61; Al -4.21 -0.88 -2.60; Al 2.10 -2.58 -3.81; Al -2.11 -2.58 -3.81; Al 2.10 2.58 -3.82; Al -2.10 2.58 -3.82; Al 0.00 0.86 -5.04; Rh 0.00 5.13 -0.26; Rh 0.00 1.70 4.91; Rh 4.23 1.72 -2.66; Rh -4.23 1.72 -2.66; Rh 0.00 -1.72 -5.06; Rh 2.10 3.40 3.64; Rh -2.11 3.40 3.64; Al 4.21 2.53 2.49; Al -4.21 2.53 2.49; Rh 0.00 5.12 2.50; Rh 0.00 -3.44 4.91; Rh 0.00 3.44 -5.05; Rh 2.10 -0.01 6.09; Rh -2.11 -0.01 6.09; Al -6.31 -0.91 1.13; Al 6.31 -0.91 1.13; Al 0.00 4.28 4.86; Al 4.21 -0.87 4.87; Al -4.22 -0.87 4.87; Al 6.31 0.85 -1.36; Al -6.32 0.85 -1.36; Al 4.21 0.86 -5.05; Al -4.22 0.86 -5.05; Al 0.00 -4.30 -5.05; Al 2.10 -0.86 -6.26; Al -2.11 -0.86 -6.26; Rh 4.21 1.71 4.92; Rh -4.22 1.71 4.92; Rh 4.21 -1.71 -5.05; Rh -4.21 -1.71 -5.05; Rh 2.10 1.72 -6.26; Rh -2.11 1.73 -6.26; Al 2.10 2.58 6.08; Al -2.11 2.58 6.08; Al 2.10 -2.58 6.09; Al -2.11 -2.58 6.09; Al 6.34 0.84 3.63; Al -6.34 0.84 3.63; Al 0.00 0.86 7.31; Rh 6.32 -0.01 -3.83; Rh -6.32 -0.01 -3.83; Rh 2.10 -3.43 -6.26; Rh -2.11 -3.43 -6.26; Rh -0.01 0.00 -7.47; Rh 0.00 -1.72 7.32; Al -0.01 -2.57 -7.48; Al -0.01 2.59 -7.47; Rh 0.00 3.44 7.31; Al 4.21 0.85 7.31; Al 0.00 -4.30 7.31; Al -4.22 0.85 7.31; Rh 4.21 0.00 -7.47; Rh -4.22 0.00 -7.47; Rh 4.21 -1.72 7.31; Rh -4.22 -1.72 7.31; Rh 6.32 -0.01 6.09; Rh -6.32 -0.01 6.09; Al 2.10 -0.86 8.52; Al -2.11 -0.86 8.52; Al 6.31 -0.86 -6.26; Al -6.32 -0.86 -6.26; Rh 2.10 1.72 8.52; Rh -2.11 1.72 8.52; Al 4.21 -2.57 -7.47; Al -4.22 -2.57 -7.47; Al 2.10 0.87 -8.70; Al -2.11 0.87 -8.70; Rh 2.10 -1.71 -8.69; Rh -2.11 -1.71 -8.69; Rh 2.10 -3.44 8.53; Rh -2.11 -3.44 8.53; Rh 2.10 3.45 -8.69; Rh -2.11 3.45 -8.69; Rh -0.01 0.00 9.73; Al -0.01 -0.84 -9.92; Rh -0.01 1.73 -9.87; Al -0.01 -2.57 9.74; Al -0.01 2.59 9.73; Rh -0.01 -3.43 -9.87; Rh 4.21 0.00 9.73; Rh -4.22 0.00 9.73; Al 6.31 -0.86 8.52; Al -6.33 -0.86 8.52; Al 6.31 0.87 -8.70; Al -6.33 0.87 -8.70; Al 4.20 -0.84 -9.92; Al -4.22 -0.84 -9.92; Al -0.01 4.32 -9.92; Rh 4.20 1.73 -9.87; Rh -4.22 1.73 -9.87; Al 4.21 -2.57 9.74; Al -4.22 -2.57 9.73; Al 2.10 0.87 10.96; Al -2.11 0.87 10.96; Rh 8.42 0.00 -7.47; Rh 2.10 -1.71 10.95; Rh -2.11 -1.71 10.95; Rh 2.10 0.04 -11.13; Rh -2.12 0.04 -11.13; Al 2.10 -2.56 -11.16; Al -2.12 -2.56 -11.16; Al 2.10 2.60 -11.16; Al -2.12 2.60 -11.16; Rh 2.10 3.45 10.95; Rh -2.11 3.45 10.95; Al -0.01 -0.84 12.18; Rh -0.01 1.73 12.13; Al -0.01 0.91 -12.30; Rh -0.01 -1.69 -12.27; Rh -0.01 -3.43 12.13; Al 6.31 0.87 10.96; Al -6.33 0.87 10.97; Rh -0.01 3.47 -12.27; Rh 6.31 0.04 -11.13; Rh -6.33 0.04 -11.13; Rh 8.42 0.00 9.73; Al 4.20 -0.84 12.18; Al -4.22 -0.84 12.18; Al -0.01 4.32 12.18; Rh 4.20 1.73 12.13; Rh -4.22 1.73 12.13; Al -0.01 -4.25 -12.30; Al 4.20 0.91 -12.30; Al -4.22 0.91 -12.30; Rh 4.20 -1.69 -12.27; Rh -4.22 -1.69 -12.27; Rh 2.10 0.04 13.40; Rh -2.12 0.04 13.40; Al 2.10 -0.81 -13.64; Al 2.10 -2.56 13.43; Al -2.12 -0.81 -13.64; Al -2.12 -2.56 13.43; Al 2.10 2.60 13.43; Al -2.12 2.60 13.43; Rh 2.10 1.77 -13.64; Rh -2.12 1.77 -13.64; Rh 2.10 -3.39 -13.64; Rh -2.12 -3.39 -13.64; Al -0.01 0.91 14.57; Rh -0.01 -1.69 14.53; Rh 6.31 0.03 13.40; Rh -6.33 0.03 13.40; Rh -0.01 3.47 14.53; Al 6.31 -0.81 -13.64; Al -6.33 -0.81 -13.64; Al -0.01 -4.25 14.57; Al 4.20 0.91 14.57; Al -4.22 0.91 14.57; Rh 4.20 -1.69 14.53; Rh -4.22 -1.69 14.53"}, "notes_on_the_results": {"doubts": ["In PBEsol and RPBE, at the boundary, there's no value. Another form or spin state lies over 0.05 eV below r²SCAN's lowest there, in those methods."]}, "run_times": ["relaxations with the learned potential PET-MAD, which propose the guest's sites, 3 runs (128 to 192 atoms): 33 to 234 s each on 16 vCPUs (AMD EPYC, Intel Xeon).", "r²SCAN relaxation, 8 runs (128 to 192 atoms): 104 to 535 s each on 8 vCPUs (AMD EPYC, Intel Xeon).", "r²SCAN single point, with a search for lower electronic states, in the DFT code, 2 runs (128 to 192 atoms): 32 to 75 s each on one H100.", "r²SCAN single point, with a search for lower electronic states, in the DFT code, 5 runs (128 to 192 atoms): 507 to 3,650 s each on 16 vCPUs (AMD EPYC, Intel Xeon).", "PBEsol stresses of the perfect crystal, for its lattice, in the DFT code (2 atoms): 10 s on 16 vCPUs (AMD EPYC).", "PBEsol single point, with a search for lower electronic states, in the DFT code (128 atoms): 231 s on 16 vCPUs (Intel Xeon).", "PBEsol single point, with a search for lower electronic states, in the DFT code, 5 runs (128 to 192 atoms): 21 to 48 s each on one H100.", "RPBE stresses of the perfect crystal, for its lattice, in the DFT code (2 atoms): 8 s on 16 vCPUs (AMD EPYC).", "RPBE single point, with a search for lower electronic states, in the DFT code (128 atoms): 187 s on 16 vCPUs (Intel Xeon).", "RPBE single point, with a search for lower electronic states, in the DFT code, 2 runs (128 to 192 atoms): 17 to 28 s each on one H200.", "r²SCAN single point, with a search for lower electronic states, in the DFT code, 2 runs (192 atoms): 46 to 66 s each on one H200.", "r²SCAN relaxation, 2 runs (192 atoms): 860 to 952 s each on 16 vCPUs (Intel Xeon).", "r²SCAN single point, with a search for lower electronic states, in the DFT code, 2 runs (192 atoms): 430 to 488 s each on 32 vCPUs (Intel Xeon).", "RPBE single point, with a search for lower electronic states, in the DFT code, 3 runs (192 atoms): 26 to 39 s each on one H100.", "r²SCAN relaxation, 5 runs (192 atoms): 14 to 25 s each on one H100."]}